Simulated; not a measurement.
{"formula": "CsSbF6", "space_group": "R-3", "property": "point defect", "of": {"defect": "interstitial F"}, "method": {"name": "r²SCAN supercell at one k-point, searched from several starting structures in PBEsol, relaxed in VASP, given its energies by single points in our DFT code, corrected for its size, and set against HSE06's band edges", "program": "VASP 6.6.1 for the supercells' structures, with our DFT code for their energies, our DFT code for the band edges and the permittivity, and pydefect 0.10.1 for the correction", "known_error": "This sort of defect wasn't checked systematically, but donors' levels deeper than 0.1 eV were 0.4 eV from measured ones on average, and anion vacancies' 0.6 eV; formation energies were 0.5 eV off for Schottky and Frenkel pairs, nearly all in halides, and a like calculation of neutral oxygen vacancies was 0.8 eV off. All those tests but the oxygen vacancies' had VASP's energies for the supercells, and not our DFT code's. The cells weren't relaxed again in our DFT code, which would usually change the energies only slightly. A capture's relaxation and emission peak are more sensitive to that."}, "notes": ["Charges from +1 to −1 were calculated, in a supercell of 48 atoms whose images lie 9.5 Å apart. There, at one mean-value k-point, away from Γ, VASP relaxed nine defect structures with PBEsol, and then, with r²SCAN, the best at each charge that the defect held. A relaxation stops, often at its first step in the second functional, once it is predicted to gain under 4 meV more in the first or 8 meV in the second, and that gain is counted. One that runs out of steps may have up to 50 meV left. The size correction (after Kumagai and Oba) uses a static permittivity of 4.6 to 4.8 by axis.", "The remaining notes are on the crystal's structure and ground state.", "The gap of a halide in r²SCAN is typically 25 to 35% too narrow, by our tests."], "caution": "Some of these results are doubtful; see the notes after them.", "values": {"host_band_gap_eV": 7.85, "stable_charges": [1, 0, -1], "transition_levels": [{"charges": "+1/0", "above_valence_band_eV": 1.52, "below_conduction_band_eV": 6.33}, {"charges": "0/-1", "above_valence_band_eV": 3.49, "below_conduction_band_eV": 4.36}], "formation_energy_with_fermi_level_at_valence_band_top_eV": {"+1": 0.75, "0": 2.27, "-1": 5.76}, "formation_energy_with_fermi_level_in_mid_gap_eV": 1.84, "growth_for_these_energies": {"favours_the_defect": "most", "chemical_potentials_from_elements_at_0_K_eV": {"F": -1.09}, "in_equilibrium_with": ["F₂ gas at 1000 K and 1 bar"]}, "opposite_growth": {"chemical_potentials_from_elements_at_0_K_eV": {"F": -2.97}, "in_equilibrium_with": ["solid CsSbF₄ from the Materials Project"], "adds_to_formation_energy_eV": 1.88}, "unpaired_electrons": {"+1": 0, "0": 1, "-1": 0}, "capture_of_a_carrier": {"charge_before": 0, "captures": "electron", "zero_phonon_line_eV": 4.36, "relaxation_energy_eV": null, "mean_phonon_energy_meV": null, "huang_rhys_factor": null, "classical_barrier_to_nonradiative_capture_eV": null, "emission_peak_if_radiative_eV": null, "emission_width_at_300_K_eV": null}}, "structure": {"cell": {"a": 7.867, "c": 8.088}, "sites": [["Cs", "3a", 0, 0, 0], ["Sb", "3b", 0, 0, 0.5], ["F", "18f", 0.051, 0.2156, 0.6376]], "relaxed_in": "r²SCAN", "starting_structure": "a measured one from the Crystallography Open Database"}, "ground_state": {"method": "r²SCAN", "program": "our DFT code", "energy_above_hull_meV_per_atom": 0, "magnetic_order": "none"}, "notes_on_the_results": {"notes": ["Aligned by the mean electrostatic potential, HSE06's valence-band top lies 1.15 eV below r²SCAN's, and its conduction-band bottom 0.44 eV above r²SCAN's, whose gap is 6.27 eV with the supercell's settings. These values leave out spin–orbit coupling, which hardly changes the ground state's gap. Unless it is said below, a deep level stays put while those edges move, so its depth changes by that edge's shift.", "The formation energies and levels are from single points in our DFT code with r²SCAN, at the same k-point, on the structures that VASP relaxed: the perfect cell's and the defect's at charges of +1, 0 and −1. The elements' energies are our DFT code's too, as the chemical potentials are. The structures, the spins, the orbitals that decide which states count and the relaxation that follows a capture are VASP's. So are r²SCAN's own gap and band edges above, and the energy by which the perfect crystal traps a carrier, which therefore compares only roughly with the energies here.", "At a charge of −1, it has 1 Sb at 1.99 Å and 2 F at 2.29 to 2.32 Å, and one F atom has moved 1.0 Å away from it. At a charge of 0, with one unpaired electron and 85% of the atoms' spin on two F, it has 2 F at 1.99 to 2.24 Å and 1 Sb at 2.05 Å, and one F atom has moved 0.8 Å away from it. At a charge of +1, it has 2 F at 1.66 to 1.72 Å.", "From its element at 0 K, whatever else that would form, it costs 1.09 eV less.", "At a charge of 0 the defect can capture an electron from the conduction-band bottom, which frees 4.36 eV. The energy that the atoms then give to phonons is too sensitive to the small forces that were left on the initial structure, so it isn't given, and nor is what follows from it. Any error in HSE06's gap passes into these energies. The electron is taken from its band's edge, though by this method it first traps itself in this crystal, by 1.34 eV, which would lower the zero-phonon line by as much.", "F₂ is taken as no richer than at 1000 K and 1 bar, and all else is at 0 K. With the Fermi level less than 2.09 eV below the conduction-band bottom its energy is below zero, so it would form until it had pushed the Fermi level back.", "By this method, the last hole at a charge of +1 is bound hardly more deeply, if at all, than one that traps itself in the perfect crystal, which gains 1.59 eV with its self-interaction avoided. So it may belong or pass to the host, and that charge may not be stable. Each charge's spin was chosen at a k-point that splits degenerate levels, and in PBEsol unless another came close there, so a higher one may be the true one. Only its likeliest places were calculated, so a lower one may have been missed. Only the nearest neighbours are listed, so longer bonds may be left out. HSE06 often makes so wide a gap too narrow, by a few tenths of an eV or, in the widest, by over 2 eV, so levels may lie further from one edge or both than is given, and one just inside the true gap may be missed. The edges' error also passes into the formation energies of charged states, and of those with a shallow or localised carrier."]}, "run_times": {"this_property": ["Our DFT code, r²SCAN single point (8 atoms, 81 k-points): 8 s on 4 vCPUs (Intel Xeon).", "Our DFT code, HSE06 single point with band energies (8 atoms, 54 k-points, bands at 1 k-point): 19 s on 16 vCPUs (AMD EPYC).", "Our DFT code, r²SCAN single point with band energies (8 atoms, 128 k-points, bands at 4 k-points): 13 s on 4 vCPUs (Intel Xeon).", "Our DFT code, r²SCAN DFPT Γ-point phonons, permittivity and Born charges with their ground state (8 atoms, 81 k-points, further k-points of its own for the field's response): 20 s on 16 vCPUs (AMD EPYC).", "pydefect, finite-size charge corrections, 11 runs: 2 s each on 4 vCPUs (Intel Xeon), summing to 22 s.", "Our DFT code, r²SCAN single point, 4 runs (1 k-point): from 15 s (48 atoms) to 60 s (49 atoms, spin-polarised) on 4 vCPUs (Intel Xeon), summing to 2.2 min.", "Its runs, timed or not, include those on the perfect crystal, and any on an element, but not those behind its hull of competing phases."]}}